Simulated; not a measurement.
{"material": "amorphous Zr₀.₇Y₀.₃O₁.₈₅ on GaN", "family": "amorphous insulators on GaN and silicon carbide", "design": {"channel": "GaN", "host": "Zr", "guest": "Y", "share": 0.3, "nitrogen": 0}, "what": "one periodic stack of amorphous Zr₀.₇Y₀.₃O₁.₈₅ and GaN(0001), with two interfaces", "formula": "Ga120Y12Zr28H18N120O83", "method": "Quenched from the melt with the learned potential PET-MAD, and partly relaxed in r²SCAN with the channel's inner planes held. The barriers use this stack's line-up, HSE06 edges for the channel, and dielectric-dependent PBE0 edges for the vibrating glass. The channel is two mirrored halves, whose backs are capped with hydrogen and face each other across a gap.", "check_against_measurements": {"summary": "Barriers for holes were compared with 18 photoemission values from three groups, mostly of simple oxides on GaN. A change of insulator within one group's values was 0.63 eV off, against 1.03 eV for predicting no change, but among the metal oxides alone it was hardly better than predicting no change. Barriers for electrons failed the same check (1.6 eV off, no better than no change), and oxynitrides, the interface's own dipole and the other properties are unchecked.", "properties": {"barrier for holes": {"bar": "missed, with an error in a change of 0.63 eV, where 0.5 was allowed and predicting no change gives 1.03", "least_change_taken_as_resolved": "0.65 eV"}}, "failed": {"barrier for electrons": "an error in a change of 1.63 eV, against a bar of 0.50 and 1.60 for predicting no change"}}, "known_limit": "Against 12 measured cases on GaN and SiC, ten of this method's conduction edges were within about 0.8 eV, as often high as low. MgO's was about 3 eV too low, and that of an oxide of Al and Ti 1.5 eV too high. So a change in the barrier for electrons between insulators was no better than predicting none.", "caveats": ["By our own rule, a cell is partly crystallised if its cations' strongest Bragg peak is over half a perfect crystal's. Glassy ones have 0.15 to 0.4 of it, and some lie between.", "The hybrid's gaps of these glasses can miss those of real films by about 2 eV either way. Silica's is 9.9 eV against a measured 8.9 (Afanas'ev and Stesmans, 2000), and MgO's barriers on GaN are 2.3 eV for holes and 0.1 for electrons, against a measured 1.2 and 2.8 (Supardan and colleagues, 2019)."], "against_photoemission": "This very pair wasn't compared. In the check's ZrO₂ on GaN, the insulator's conduction edge over the channel's valence edge is 0.32 eV below one group's measured value, and the barrier for holes is 0.75 eV above one group's measured value. This design may miss by another amount.", "quench_ps": 13.8, "partly_crystallised": false, "strongest_bragg_peak_of_the_cations": 0.25, "barriers_ev": {"electrons": 1.488, "holes": 1.135}, "r2scan_gap_at_one_k_point_ev": 2.042, "largest_force_left_ev_angstrom": 0.157, "structure_from_learned_potential": {"lattice_angstrom": [[9.567, 5.524, 0.0], [-9.567, 5.524, 0.0], [0.0, 0.0, 47.679]], "sites_fractional": [["Ga", 0.9977, 0.5001, 0.5885], ["Ga", 0.1647, 0.8347, 0.5903], ["Ga", 0.9996, 0.0014, 0.5902], ["Ga", 0.1615, 0.3366, 0.5871], ["Ga", 0.3328, 0.6688, 0.5874], ["Ga", 0.3329, 0.1659, 0.5873], ["Ga", 0.4932, 0.5011, 0.5842], ["Ga", 0.6706, 0.8357, 0.5864], ["Ga", 0.5, 0.0008, 0.5889], ["Ga", 0.6592, 0.3377, 0.5919], ["Ga", 0.8257, 0.6648, 0.5913], ["Ga", 0.8284, 0.1686, 0.589], ["N", 0.1641, 0.6694, 0.5755], ["N", 0.3307, 0.9972, 0.5754], ["N", 0.1651, 0.1679, 0.5754], ["N", 0.3259, 0.5013, 0.5734], ["N", 0.5012, 0.8355, 0.5744], ["N", 0.4961, 0.3333, 0.5743], ["N", 0.6668, 0.6667, 0.5741], ["N", 0.8374, 0.0059, 0.5752], ["N", 0.6618, 0.1721, 0.5762], ["N", 0.8292, 0.5007, 0.5772], ["N", 0.9954, 0.8311, 0.5771], ["N", 0.9949, 0.3342, 0.5742], ["Ga", 0.1661, 0.6672, 0.5344], ["Ga", 0.3328, 0.9988, 0.5343], ["Ga", 0.1662, 0.1665, 0.5343], ["Ga", 0.3317, 0.5002, 0.533], ["Ga", 0.5001, 0.8338, 0.5338], ["Ga", 0.5002, 0.3325, 0.5337], ["Ga", 0.6681, 0.6673, 0.5335], ["Ga", 0.835, 0.0017, 0.5342], ["Ga", 0.666, 0.1679, 0.5349], ["Ga", 0.8322, 0.4999, 0.5352], ["Ga", 0.9992, 0.8327, 0.5352], ["Ga", 0.9991, 0.3334, 0.5338], ["N", 0.0, 0.5, 0.5206], ["N", 0.1667, 0.8333, 0.5206], ["N", 0.0, 0.0, 0.5206], ["N", 0.1667, 0.3333, 0.5206], ["N", 0.3333, 0.6667, 0.5206], ["N", 0.3333, 0.1667, 0.5206], ["N", 0.5, 0.5, 0.5206], ["N", 0.6667, 0.8333, 0.5206], ["N", 0.5, 0.0, 0.5206], ["N", 0.6667, 0.3333, 0.5206], ["N", 0.8333, 0.6667, 0.5206], ["N", 0.8333, 0.1667, 0.5206], ["Ga", 0.0, 0.5, 0.4795], ["Ga", 0.1667, 0.8333, 0.4795], ["Ga", 0.0, 0.0, 0.4795], ["Ga", 0.1667, 0.3333, 0.4795], ["Ga", 0.3333, 0.6667, 0.4795], ["Ga", 0.3333, 0.1667, 0.4795], ["Ga", 0.5, 0.5, 0.4795], ["Ga", 0.6667, 0.8333, 0.4795], ["Ga", 0.5, 0.0, 0.4795], ["Ga", 0.6667, 0.3333, 0.4795], ["Ga", 0.8333, 0.6667, 0.4795], ["Ga", 0.8333, 0.1667, 0.4795], ["N", 0.1667, 0.6667, 0.4661], ["N", 0.3333, 1.0, 0.4661], ["N", 0.1667, 0.1667, 0.4661], ["N", 0.3333, 0.5, 0.4661], ["N", 0.5, 0.8333, 0.4661], ["N", 0.5, 0.3333, 0.4661], ["N", 0.6667, 0.6667, 0.4661], ["N", 0.8333, 1.0, 0.4661], ["N", 0.6667, 0.1667, 0.4661], ["N", 0.8333, 0.5, 0.4661], ["N", 0.0, 0.8333, 0.4661], ["N", 1.0, 0.3333, 0.4661], ["Ga", 0.1667, 0.6667, 0.4251], ["Ga", 0.3333, 1.0, 0.4251], ["Ga", 0.1667, 0.1667, 0.4251], ["Ga", 0.3333, 0.5, 0.4251], ["Ga", 0.5, 0.8333, 0.4251], ["Ga", 0.5, 0.3333, 0.4251], ["Ga", 0.6667, 0.6667, 0.4251], ["Ga", 0.8333, 1.0, 0.4251], ["Ga", 0.6667, 0.1667, 0.4251], ["Ga", 0.8333, 0.5, 0.4251], ["Ga", 0.0, 0.8333, 0.4251], ["Ga", 1.0, 0.3333, 0.4251], ["N", 0.0, 0.5, 0.4116], ["N", 0.1667, 0.8333, 0.4116], ["N", 0.0, 0.0, 0.4116], ["N", 0.1667, 0.3333, 0.4116], ["N", 0.3333, 0.6667, 0.4116], ["N", 0.3333, 0.1667, 0.4116], ["N", 0.5, 0.5, 0.4116], ["N", 0.6667, 0.8333, 0.4116], ["N", 0.5, 0.0, 0.4116], ["N", 0.6667, 0.3333, 0.4116], ["N", 0.8333, 0.6667, 0.4116], ["N", 0.8333, 0.1667, 0.4116], ["Ga", 0.0, 0.5, 0.3706], ["Ga", 0.1667, 0.8333, 0.3706], ["Ga", 0.0, 0.0, 0.3706], ["Ga", 0.1667, 0.3333, 0.3706], ["Ga", 0.3333, 0.6667, 0.3706], ["Ga", 0.3333, 0.1667, 0.3706], ["Ga", 0.5, 0.5, 0.3706], ["Ga", 0.6667, 0.8333, 0.3706], ["Ga", 0.5, 0.0, 0.3706], ["Ga", 0.6667, 0.3333, 0.3706], ["Ga", 0.8333, 0.6667, 0.3706], ["Ga", 0.8333, 0.1667, 0.3706], ["N", 0.1667, 0.6667, 0.3572], ["N", 0.3333, 1.0, 0.3572], ["N", 0.1667, 0.1667, 0.3572], ["N", 0.3333, 0.5, 0.3572], ["N", 0.5, 0.8333, 0.3572], ["N", 0.5, 0.3333, 0.3572], ["N", 0.6667, 0.6667, 0.3572], ["N", 0.8333, 1.0, 0.3572], ["N", 0.6667, 0.1667, 0.3572], ["N", 0.8333, 0.5, 0.3572], ["N", 0.0, 0.8333, 0.3572], ["N", 1.0, 0.3333, 0.3572], ["H", 0.3333, 1.0, 0.3358], ["H", 0.1667, 0.1667, 0.3358], ["H", 0.3333, 0.5, 0.3358], ["H", 0.5, 0.8333, 0.3358], ["H", 0.6667, 0.6667, 0.3358], ["H", 0.6667, 0.1667, 0.3358], ["H", 0.8333, 0.5, 0.3358], ["H", 0.0, 0.8333, 0.3358], ["H", 1.0, 0.3333, 0.3358], ["Ga", 0.0035, 0.4965, 0.9985], ["Ga", 0.1731, 0.8328, 0.9992], ["Ga", 0.0089, 0.0027, 0.9997], ["Ga", 0.1676, 0.33, 0.9999], ["Ga", 0.3359, 0.6614, 0.9999], ["Ga", 0.3369, 0.1651, 0.0034], ["Ga", 0.4983, 0.493, 0.0001], ["Ga", 0.6723, 0.8321, 0.9971], ["Ga", 0.5013, 0.9962, 0.0006], ["Ga", 0.669, 0.33, 0.0014], ["Ga", 0.835, 0.6645, 0.0074], ["Ga", 0.8349, 0.1633, 0.9993], ["N", 0.1686, 0.6643, 0.0128], ["N", 0.3358, 0.9964, 0.0146], ["N", 0.1699, 0.1667, 0.0146], ["N", 0.3351, 0.4966, 0.0138], ["N", 0.5048, 0.8288, 0.0127], ["N", 0.5048, 0.333, 0.015], ["N", 0.6665, 0.6635, 0.0131], ["N", 0.8378, 0.9967, 0.0125], ["N", 0.6682, 0.1631, 0.0137], ["N", 0.8379, 0.4985, 0.0136], ["N", 0.0044, 0.8316, 0.0131], ["N", 0.9991, 0.33, 0.0133], ["Ga", 0.1669, 0.6662, 0.0539], ["Ga", 0.334, 0.9992, 0.055], ["Ga", 0.1668, 0.1674, 0.0549], ["Ga", 0.3331, 0.4994, 0.0544], ["Ga", 0.5007, 0.8325, 0.0539], ["Ga", 0.5009, 0.3339, 0.0551], ["Ga", 0.6646, 0.6667, 0.0548], ["Ga", 0.8336, 0.9995, 0.0537], ["Ga", 0.6669, 0.1656, 0.0545], ["Ga", 0.8344, 0.498, 0.0552], ["Ga", 0.0028, 0.8354, 0.055], ["Ga", 0.9997, 0.3326, 0.054], ["N", 0.0, 0.5, 0.0679], ["N", 0.1667, 0.8333, 0.0679], ["N", 0.0, 0.0, 0.0679], ["N", 0.1667, 0.3333, 0.0679], ["N", 0.3333, 0.6667, 0.0679], ["N", 0.3333, 0.1667, 0.0679], ["N", 0.5, 0.5, 0.0679], ["N", 0.6667, 0.8333, 0.0679], ["N", 0.5, 0.0, 0.0679], ["N", 0.6667, 0.3333, 0.0679], ["N", 0.8333, 0.6667, 0.0679], ["N", 0.8333, 0.1667, 0.0679], ["Ga", 0.0, 0.5, 0.1089], ["Ga", 0.1667, 0.8333, 0.1089], ["Ga", 0.0, 0.0, 0.1089], ["Ga", 0.1667, 0.3333, 0.1089], ["Ga", 0.3333, 0.6667, 0.1089], ["Ga", 0.3333, 0.1667, 0.1089], ["Ga", 0.5, 0.5, 0.1089], ["Ga", 0.6667, 0.8333, 0.1089], ["Ga", 0.5, 0.0, 0.1089], ["Ga", 0.6667, 0.3333, 0.1089], ["Ga", 0.8333, 0.6667, 0.1089], ["Ga", 0.8333, 0.1667, 0.1089], ["N", 0.1667, 0.6667, 0.1224], ["N", 0.3333, 1.0, 0.1224], ["N", 0.1667, 0.1667, 0.1224], ["N", 0.3333, 0.5, 0.1224], ["N", 0.5, 0.8333, 0.1224], ["N", 0.5, 0.3333, 0.1224], ["N", 0.6667, 0.6667, 0.1224], ["N", 0.8333, 1.0, 0.1224], ["N", 0.6667, 0.1667, 0.1224], ["N", 0.8333, 0.5, 0.1224], ["N", 0.0, 0.8333, 0.1224], ["N", 1.0, 0.3333, 0.1224], ["Ga", 0.1667, 0.6667, 0.1634], ["Ga", 0.3333, 1.0, 0.1634], ["Ga", 0.1667, 0.1667, 0.1634], ["Ga", 0.3333, 0.5, 0.1634], ["Ga", 0.5, 0.8333, 0.1634], ["Ga", 0.5, 0.3333, 0.1634], ["Ga", 0.6667, 0.6667, 0.1634], ["Ga", 0.8333, 1.0, 0.1634], ["Ga", 0.6667, 0.1667, 0.1634], ["Ga", 0.8333, 0.5, 0.1634], ["Ga", 0.0, 0.8333, 0.1634], ["Ga", 1.0, 0.3333, 0.1634], ["N", 0.0, 0.5, 0.1768], ["N", 0.1667, 0.8333, 0.1768], ["N", 0.0, 0.0, 0.1768], ["N", 0.1667, 0.3333, 0.1768], ["N", 0.3333, 0.6667, 0.1768], ["N", 0.3333, 0.1667, 0.1768], ["N", 0.5, 0.5, 0.1768], ["N", 0.6667, 0.8333, 0.1768], ["N", 0.5, 0.0, 0.1768], ["N", 0.6667, 0.3333, 0.1768], ["N", 0.8333, 0.6667, 0.1768], ["N", 0.8333, 0.1667, 0.1768], ["Ga", 0.0, 0.5, 0.2179], ["Ga", 0.1667, 0.8333, 0.2179], ["Ga", 0.0, 0.0, 0.2179], ["Ga", 0.1667, 0.3333, 0.2179], ["Ga", 0.3333, 0.6667, 0.2179], ["Ga", 0.3333, 0.1667, 0.2179], ["Ga", 0.5, 0.5, 0.2179], ["Ga", 0.6667, 0.8333, 0.2179], ["Ga", 0.5, 0.0, 0.2179], ["Ga", 0.6667, 0.3333, 0.2179], ["Ga", 0.8333, 0.6667, 0.2179], ["Ga", 0.8333, 0.1667, 0.2179], ["N", 0.1667, 0.6667, 0.2313], ["N", 0.3333, 1.0, 0.2313], ["N", 0.1667, 0.1667, 0.2313], ["N", 0.3333, 0.5, 0.2313], ["N", 0.5, 0.8333, 0.2313], ["N", 0.5, 0.3333, 0.2313], ["N", 0.6667, 0.6667, 0.2313], ["N", 0.8333, 1.0, 0.2313], ["N", 0.6667, 0.1667, 0.2313], ["N", 0.8333, 0.5, 0.2313], ["N", 0.0, 0.8333, 0.2313], ["N", 1.0, 0.3333, 0.2313], ["H", 0.3333, 1.0, 0.2527], ["H", 0.1667, 0.1667, 0.2527], ["H", 0.3333, 0.5, 0.2527], ["H", 0.5, 0.8333, 0.2527], ["H", 0.6667, 0.6667, 0.2527], ["H", 0.6667, 0.1667, 0.2527], ["H", 0.8333, 0.5, 0.2527], ["H", 0.0, 0.8333, 0.2527], ["H", 1.0, 0.3333, 0.2527], ["O", 0.5198, 0.6793, 0.6749], ["O", 0.3574, 0.6335, 0.8467], ["Y", 0.6588, 0.8766, 0.8748], ["Y", 0.6748, 0.1482, 0.7052], ["O", 0.0462, 0.0045, 0.9621], ["O", 0.3417, 0.81, 0.6756], ["O", 0.6209, 0.0558, 0.8491], ["O", 0.311, 0.9444, 0.9112], ["Zr", 0.5768, 0.4948, 0.6494], ["Y", 0.8798, 0.9368, 0.9302], ["O", 0.1948, 0.0695, 0.68], ["O", 0.6597, 0.3705, 0.858], ["O", 0.2721, 0.8759, 0.8587], ["O", 0.4789, 0.1524, 0.6925], ["O", 0.9422, 0.8002, 0.786], ["Zr", 0.6018, 0.4255, 0.7627], ["O", 0.1743, 0.6569, 0.9144], ["O", 0.2971, 0.0974, 0.7416], ["Zr", 0.9522, 0.6233, 0.7842], ["O", 0.522, 0.856, 0.9137], ["Zr", 0.3333, 0.8051, 0.9356], ["O", 0.3259, 0.509, 0.9117], ["Zr", 0.3012, 0.233, 0.8147], ["O", 0.1287, 0.7044, 0.8075], ["O", 0.79, 0.9376, 0.7872], ["O", 0.0321, 0.001, 0.6292], ["Zr", 0.1762, 0.6628, 0.6526], ["O", 0.7707, 0.1692, 0.7967], ["O", 0.3672, 0.1379, 0.8404], ["O", 0.0188, 0.502, 0.6272], ["O", 0.1404, 0.1887, 0.7817], ["O", 0.619, 0.2586, 0.7453], ["O", 0.1693, 0.2289, 0.7211], ["Zr", 0.9683, 0.3233, 0.6519], ["O", 0.8419, 0.1053, 0.7244], ["Zr", 0.2498, 0.4203, 0.7434], ["O", 0.3068, 0.5241, 0.7807], ["Zr", 0.9778, 0.0619, 0.7036], ["Zr", 0.3531, 0.2278, 0.7061], ["O", 0.4473, 0.2656, 0.7874], ["Zr", 0.6582, 0.0567, 0.9337], ["O", 0.8274, 0.1921, 0.6267], ["Zr", 0.1239, 0.0015, 0.7673], ["O", 0.1598, 0.8307, 0.631], ["O", 0.6105, 0.9545, 0.6831], ["O", 0.25, 0.9103, 0.7742], ["Y", 0.2803, 0.7196, 0.7655], ["O", 0.4984, 0.9881, 0.6278], ["Y", 0.8365, 0.4136, 0.927], ["O", 0.4706, 0.9285, 0.7392], ["O", 0.1498, 0.2901, 0.8664], ["O", 0.0266, 0.6855, 0.6776], ["Y", 0.4488, 0.1023, 0.8788], ["O", 0.2048, 0.859, 0.9609], ["O", 0.7795, 0.4418, 0.7982], ["Y", 0.0875, 0.767, 0.8866], ["Y", 0.8932, 0.8829, 0.8261], ["Y", 0.9229, 0.1642, 0.7666], ["O", 0.8103, 0.1386, 0.9612], ["Zr", 0.2754, 0.9212, 0.8195], ["O", 0.8936, 0.5787, 0.8978], ["Zr", 0.7621, 0.7706, 0.7591], ["O", 0.3077, 0.6139, 0.7273], ["O", 0.389, 0.4236, 0.8301], ["O", 0.0526, 0.3752, 0.7465], ["O", 0.4838, 0.0394, 0.8015], ["O", 0.0542, 0.9262, 0.9089], ["Y", 0.3624, 0.0147, 0.6567], ["Zr", 0.4527, 0.0746, 0.7603], ["Zr", 0.4898, 0.775, 0.7071], ["O", 0.8967, 0.3261, 0.8486], ["O", 0.0239, 0.1898, 0.671], ["Zr", 0.7268, 0.5657, 0.8763], ["O", 0.8084, 0.6689, 0.632], ["Zr", 0.9514, 0.2178, 0.8736], ["O", 0.6293, 0.3763, 0.629], ["O", 0.6286, 0.772, 0.7334], ["O", 0.158, 0.3371, 0.9623], ["Zr", 0.9722, 0.813, 0.6541], ["O", 0.3276, 0.1528, 0.6262], ["O", 0.6751, 0.337, 0.963], ["O", 0.457, 0.7957, 0.7956], ["O", 0.8863, 0.725, 0.8538], ["O", 0.6282, 0.2003, 0.9144], ["O", 0.6837, 0.8458, 0.6243], ["O", 0.7849, 0.5947, 0.7501], ["O", 0.1284, 0.4984, 0.6775], ["Zr", 0.4601, 0.6237, 0.8109], ["O", 0.326, 0.6488, 0.961], ["Zr", 0.6334, 0.9695, 0.8103], ["O", 0.6437, 0.8018, 0.8314], ["Zr", 0.5321, 0.831, 0.646], ["O", 0.4974, 0.9747, 0.962], ["O", 0.1411, 0.0025, 0.8134], ["Zr", 0.1906, 0.194, 0.6463], ["O", 0.8494, 0.3297, 0.6864], ["O", 0.5428, 0.5755, 0.8769], ["O", 0.0006, 0.4916, 0.96], ["O", 0.3402, 0.6892, 0.6261], ["O", 0.9596, 0.9524, 0.7428], ["Y", 0.0071, 0.5129, 0.7104], ["Zr", 0.2152, 0.0259, 0.9361], ["O", 0.8038, 0.0564, 0.9047], ["Zr", 0.511, 0.3207, 0.9399], ["O", 0.6097, 0.6067, 0.7853], ["Zr", 0.7315, 0.2891, 0.8283], ["O", 0.8751, 0.03, 0.8532], ["O", 0.8989, 0.8767, 0.6845], ["O", 0.1437, 0.3259, 0.626], ["O", 0.3529, 0.1705, 0.9653], ["O", 0.7425, 0.7724, 0.9025], ["O", 0.6914, 0.8178, 0.9589], ["O", 0.4766, 0.5207, 0.6218], ["O", 0.9847, 0.3447, 0.9097], ["O", 0.4971, 0.4762, 0.9617], ["Y", 0.5498, 0.6365, 0.9275], ["O", 0.0591, 0.6307, 0.7509], ["Zr", 0.3349, 0.4795, 0.8693], ["Zr", 0.1527, 0.4661, 0.9353], ["O", 0.6437, 0.4844, 0.9168], ["O", 0.3922, 0.3486, 0.6706], ["O", 0.4462, 0.4021, 0.7357], ["O", 0.3646, 0.1986, 0.9108]]}, "structure_after_r2scan": {"lattice_angstrom": [[9.567, 5.524, 0.0], [-9.567, 5.524, 0.0], [0.0, 0.0, 47.679]], "sites_fractional": [["Ga", 0.9974, 0.5013, 0.5886], ["Ga", 0.1631, 0.8358, 0.5903], ["Ga", 0.9992, 0.003, 0.59], ["Ga", 0.1608, 0.338, 0.5872], ["Ga", 0.3318, 0.6706, 0.5881], ["Ga", 0.3316, 0.1678, 0.5873], ["Ga", 0.4939, 0.5029, 0.5845], ["Ga", 0.6685, 0.8368, 0.5873], ["Ga", 0.4979, 0.0013, 0.5889], ["Ga", 0.6594, 0.3361, 0.5907], ["Ga", 0.8248, 0.6655, 0.591], ["Ga", 0.8283, 0.1705, 0.589], ["N", 0.1636, 0.6707, 0.5755], ["N", 0.3291, 0.9988, 0.5754], ["N", 0.1641, 0.1695, 0.5752], ["N", 0.3264, 0.5033, 0.5738], ["N", 0.4998, 0.8362, 0.5746], ["N", 0.496, 0.3348, 0.5742], ["N", 0.6664, 0.669, 0.5742], ["N", 0.8358, 0.0065, 0.5755], ["N", 0.6608, 0.171, 0.5758], ["N", 0.8288, 0.5015, 0.5769], ["N", 0.9942, 0.8322, 0.5769], ["N", 0.9948, 0.3359, 0.5742], ["Ga", 0.1662, 0.6675, 0.5345], ["Ga", 0.3327, 0.9991, 0.5344], ["Ga", 0.166, 0.1668, 0.5343], ["Ga", 0.3317, 0.5005, 0.5334], ["Ga", 0.5, 0.8339, 0.534], ["Ga", 0.5001, 0.3329, 0.5338], ["Ga", 0.6681, 0.6678, 0.5337], ["Ga", 0.8345, 0.0016, 0.5345], ["Ga", 0.6658, 0.1676, 0.5347], ["Ga", 0.8324, 0.5002, 0.5351], ["Ga", 0.999, 0.8328, 0.5351], ["Ga", 0.9991, 0.3336, 0.5339], ["N", 0.0, 0.5, 0.5206], ["N", 0.1667, 0.8333, 0.5206], ["N", 0.0, 0.0, 0.5206], ["N", 0.1667, 0.3333, 0.5206], ["N", 0.3333, 0.6667, 0.5206], ["N", 0.3333, 0.1667, 0.5206], ["N", 0.5, 0.5, 0.5206], ["N", 0.6667, 0.8333, 0.5206], ["N", 0.5, 0.0, 0.5206], ["N", 0.6667, 0.3333, 0.5206], ["N", 0.8333, 0.6667, 0.5206], ["N", 0.8333, 0.1667, 0.5206], ["Ga", 0.0, 0.5, 0.4795], ["Ga", 0.1667, 0.8333, 0.4795], ["Ga", 0.0, 0.0, 0.4795], ["Ga", 0.1667, 0.3333, 0.4795], ["Ga", 0.3333, 0.6667, 0.4795], ["Ga", 0.3333, 0.1667, 0.4795], ["Ga", 0.5, 0.5, 0.4795], ["Ga", 0.6667, 0.8333, 0.4795], ["Ga", 0.5, 0.0, 0.4795], ["Ga", 0.6667, 0.3333, 0.4795], ["Ga", 0.8333, 0.6667, 0.4795], ["Ga", 0.8333, 0.1667, 0.4795], ["N", 0.1667, 0.6667, 0.4661], ["N", 0.3333, 1.0, 0.4661], ["N", 0.1667, 0.1667, 0.4661], ["N", 0.3333, 0.5, 0.4661], ["N", 0.5, 0.8333, 0.4661], ["N", 0.5, 0.3333, 0.4661], ["N", 0.6667, 0.6667, 0.4661], ["N", 0.8333, 1.0, 0.4661], ["N", 0.6667, 0.1667, 0.4661], ["N", 0.8333, 0.5, 0.4661], ["N", 0.0, 0.8333, 0.4661], ["N", 1.0, 0.3333, 0.4661], ["Ga", 0.1667, 0.6667, 0.4251], ["Ga", 0.3333, 1.0, 0.4251], ["Ga", 0.1667, 0.1667, 0.4251], ["Ga", 0.3333, 0.5, 0.4251], ["Ga", 0.5, 0.8333, 0.4251], ["Ga", 0.5, 0.3333, 0.4251], ["Ga", 0.6667, 0.6667, 0.4251], ["Ga", 0.8333, 1.0, 0.4251], ["Ga", 0.6667, 0.1667, 0.4251], ["Ga", 0.8333, 0.5, 0.4251], ["Ga", 0.0, 0.8333, 0.4251], ["Ga", 1.0, 0.3333, 0.4251], ["N", 0.0, 0.5, 0.4116], ["N", 0.1667, 0.8333, 0.4116], ["N", 0.0, 0.0, 0.4116], ["N", 0.1667, 0.3333, 0.4116], ["N", 0.3333, 0.6667, 0.4116], ["N", 0.3333, 0.1667, 0.4116], ["N", 0.5, 0.5, 0.4116], ["N", 0.6667, 0.8333, 0.4116], ["N", 0.5, 0.0, 0.4116], ["N", 0.6667, 0.3333, 0.4116], ["N", 0.8333, 0.6667, 0.4116], ["N", 0.8333, 0.1667, 0.4116], ["Ga", 0.0, 0.5, 0.3706], ["Ga", 0.1667, 0.8333, 0.3706], ["Ga", 0.0, 0.0, 0.3706], ["Ga", 0.1667, 0.3333, 0.3706], ["Ga", 0.3333, 0.6667, 0.3706], ["Ga", 0.3333, 0.1667, 0.3706], ["Ga", 0.5, 0.5, 0.3706], ["Ga", 0.6667, 0.8333, 0.3706], ["Ga", 0.5, 0.0, 0.3706], ["Ga", 0.6667, 0.3333, 0.3706], ["Ga", 0.8333, 0.6667, 0.3706], ["Ga", 0.8333, 0.1667, 0.3706], ["N", 0.1667, 0.6667, 0.3572], ["N", 0.3333, 1.0, 0.3572], ["N", 0.1667, 0.1667, 0.3572], ["N", 0.3333, 0.5, 0.3572], ["N", 0.5, 0.8333, 0.3572], ["N", 0.5, 0.3333, 0.3572], ["N", 0.6667, 0.6667, 0.3572], ["N", 0.8333, 1.0, 0.3572], ["N", 0.6667, 0.1667, 0.3572], ["N", 0.8333, 0.5, 0.3572], ["N", 0.0, 0.8333, 0.3572], ["N", 1.0, 0.3333, 0.3572], ["H", 0.3333, 1.0, 0.3358], ["H", 0.1667, 0.1667, 0.3358], ["H", 0.3333, 0.5, 0.3358], ["H", 0.5, 0.8333, 0.3358], ["H", 0.6667, 0.6667, 0.3358], ["H", 0.6667, 0.1667, 0.3358], ["H", 0.8333, 0.5, 0.3358], ["H", 0.0, 0.8333, 0.3358], ["H", 1.0, 0.3333, 0.3358], ["Ga", 0.0038, 0.4972, 0.9978], ["Ga", 0.1742, 0.8338, 0.9991], ["Ga", 0.0096, 0.0033, 0.9989], ["Ga", 0.1681, 0.3306, 0.9994], ["Ga", 0.3369, 0.662, 0.9998], ["Ga", 0.3383, 0.1658, 0.0028], ["Ga", 0.4995, 0.4932, 0.9994], ["Ga", 0.6739, 0.8316, 0.9966], ["Ga", 0.503, 0.9973, 0.0006], ["Ga", 0.6708, 0.3307, 0.0007], ["Ga", 0.8356, 0.6652, 0.0071], ["Ga", 0.836, 0.1635, 0.9989], ["N", 0.1693, 0.6648, 0.0125], ["N", 0.3371, 0.9972, 0.0145], ["N", 0.171, 0.1672, 0.0141], ["N", 0.3362, 0.4968, 0.0134], ["N", 0.5064, 0.8296, 0.0124], ["N", 0.5063, 0.3335, 0.0145], ["N", 0.6668, 0.6634, 0.013], ["N", 0.8388, 0.9967, 0.0123], ["N", 0.6698, 0.164, 0.0136], ["N", 0.839, 0.4992, 0.0134], ["N", 0.0055, 0.8327, 0.0128], ["N", 0.0001, 0.3311, 0.013], ["Ga", 0.1669, 0.6662, 0.0537], ["Ga", 0.3342, 0.9995, 0.0548], ["Ga", 0.1669, 0.1674, 0.0546], ["Ga", 0.3332, 0.4993, 0.0542], ["Ga", 0.501, 0.8326, 0.0537], ["Ga", 0.501, 0.3339, 0.0548], ["Ga", 0.6644, 0.6666, 0.0546], ["Ga", 0.8337, 0.9995, 0.0535], ["Ga", 0.6671, 0.1658, 0.0543], ["Ga", 0.8344, 0.498, 0.055], ["Ga", 0.0029, 0.8356, 0.0548], ["Ga", 0.9998, 0.3328, 0.0538], ["N", 0.0, 0.5, 0.0679], ["N", 0.1667, 0.8333, 0.0679], ["N", 0.0, 0.0, 0.0679], ["N", 0.1667, 0.3333, 0.0679], ["N", 0.3333, 0.6667, 0.0679], ["N", 0.3333, 0.1667, 0.0679], ["N", 0.5, 0.5, 0.0679], ["N", 0.6667, 0.8333, 0.0679], ["N", 0.5, 0.0, 0.0679], ["N", 0.6667, 0.3333, 0.0679], ["N", 0.8333, 0.6667, 0.0679], ["N", 0.8333, 0.1667, 0.0679], ["Ga", 0.0, 0.5, 0.1089], ["Ga", 0.1667, 0.8333, 0.1089], ["Ga", 0.0, 0.0, 0.1089], ["Ga", 0.1667, 0.3333, 0.1089], ["Ga", 0.3333, 0.6667, 0.1089], ["Ga", 0.3333, 0.1667, 0.1089], ["Ga", 0.5, 0.5, 0.1089], ["Ga", 0.6667, 0.8333, 0.1089], ["Ga", 0.5, 0.0, 0.1089], ["Ga", 0.6667, 0.3333, 0.1089], ["Ga", 0.8333, 0.6667, 0.1089], ["Ga", 0.8333, 0.1667, 0.1089], ["N", 0.1667, 0.6667, 0.1224], ["N", 0.3333, 1.0, 0.1224], ["N", 0.1667, 0.1667, 0.1224], ["N", 0.3333, 0.5, 0.1224], ["N", 0.5, 0.8333, 0.1224], ["N", 0.5, 0.3333, 0.1224], ["N", 0.6667, 0.6667, 0.1224], ["N", 0.8333, 1.0, 0.1224], ["N", 0.6667, 0.1667, 0.1224], ["N", 0.8333, 0.5, 0.1224], ["N", 0.0, 0.8333, 0.1224], ["N", 1.0, 0.3333, 0.1224], ["Ga", 0.1667, 0.6667, 0.1634], ["Ga", 0.3333, 1.0, 0.1634], ["Ga", 0.1667, 0.1667, 0.1634], ["Ga", 0.3333, 0.5, 0.1634], ["Ga", 0.5, 0.8333, 0.1634], ["Ga", 0.5, 0.3333, 0.1634], ["Ga", 0.6667, 0.6667, 0.1634], ["Ga", 0.8333, 1.0, 0.1634], ["Ga", 0.6667, 0.1667, 0.1634], ["Ga", 0.8333, 0.5, 0.1634], ["Ga", 0.0, 0.8333, 0.1634], ["Ga", 1.0, 0.3333, 0.1634], ["N", 0.0, 0.5, 0.1768], ["N", 0.1667, 0.8333, 0.1768], ["N", 0.0, 0.0, 0.1768], ["N", 0.1667, 0.3333, 0.1768], ["N", 0.3333, 0.6667, 0.1768], ["N", 0.3333, 0.1667, 0.1768], ["N", 0.5, 0.5, 0.1768], ["N", 0.6667, 0.8333, 0.1768], ["N", 0.5, 0.0, 0.1768], ["N", 0.6667, 0.3333, 0.1768], ["N", 0.8333, 0.6667, 0.1768], ["N", 0.8333, 0.1667, 0.1768], ["Ga", 0.0, 0.5, 0.2179], ["Ga", 0.1667, 0.8333, 0.2179], ["Ga", 0.0, 0.0, 0.2179], ["Ga", 0.1667, 0.3333, 0.2179], ["Ga", 0.3333, 0.6667, 0.2179], ["Ga", 0.3333, 0.1667, 0.2179], ["Ga", 0.5, 0.5, 0.2179], ["Ga", 0.6667, 0.8333, 0.2179], ["Ga", 0.5, 0.0, 0.2179], ["Ga", 0.6667, 0.3333, 0.2179], ["Ga", 0.8333, 0.6667, 0.2179], ["Ga", 0.8333, 0.1667, 0.2179], ["N", 0.1667, 0.6667, 0.2313], ["N", 0.3333, 1.0, 0.2313], ["N", 0.1667, 0.1667, 0.2313], ["N", 0.3333, 0.5, 0.2313], ["N", 0.5, 0.8333, 0.2313], ["N", 0.5, 0.3333, 0.2313], ["N", 0.6667, 0.6667, 0.2313], ["N", 0.8333, 1.0, 0.2313], ["N", 0.6667, 0.1667, 0.2313], ["N", 0.8333, 0.5, 0.2313], ["N", 0.0, 0.8333, 0.2313], ["N", 1.0, 0.3333, 0.2313], ["H", 0.3333, 1.0, 0.2527], ["H", 0.1667, 0.1667, 0.2527], ["H", 0.3333, 0.5, 0.2527], ["H", 0.5, 0.8333, 0.2527], ["H", 0.6667, 0.6667, 0.2527], ["H", 0.6667, 0.1667, 0.2527], ["H", 0.8333, 0.5, 0.2527], ["H", 0.0, 0.8333, 0.2527], ["H", 1.0, 0.3333, 0.2527], ["O", 0.4964, 0.6935, 0.6776], ["O", 0.3439, 0.6258, 0.8486], ["Y", 0.6559, 0.8866, 0.8746], ["Y", 0.6642, 0.1552, 0.7068], ["O", 0.0458, 0.0048, 0.9613], ["O", 0.3284, 0.8204, 0.6764], ["O", 0.6137, 0.061, 0.8483], ["O", 0.3132, 0.9456, 0.9111], ["Zr", 0.5799, 0.4818, 0.649], ["Y", 0.8795, 0.9375, 0.9289], ["O", 0.1912, 0.0781, 0.6803], ["O", 0.638, 0.3484, 0.8587], ["O", 0.2773, 0.8786, 0.8579], ["O", 0.4762, 0.1671, 0.6919], ["O", 0.9276, 0.807, 0.7844], ["Zr", 0.5805, 0.4274, 0.7658], ["O", 0.1801, 0.6598, 0.9149], ["O", 0.2775, 0.0882, 0.7401], ["Zr", 0.9195, 0.6216, 0.7877], ["O", 0.5255, 0.864, 0.9141], ["Zr", 0.3402, 0.8109, 0.9365], ["O", 0.3243, 0.505, 0.9117], ["Zr", 0.2726, 0.2336, 0.817], ["O", 0.1012, 0.7013, 0.8089], ["O", 0.7687, 0.9357, 0.7865], ["O", 0.0288, 0.0043, 0.6289], ["Zr", 0.171, 0.6682, 0.6529], ["O", 0.7573, 0.1683, 0.7955], ["O", 0.348, 0.137, 0.8411], ["O", 0.0167, 0.5068, 0.6272], ["O", 0.1192, 0.1841, 0.7827], ["O", 0.5958, 0.2692, 0.7458], ["O", 0.163, 0.241, 0.7202], ["Zr", 0.9615, 0.3295, 0.6529], ["O", 0.8364, 0.1125, 0.7234], ["Zr", 0.2413, 0.43, 0.7431], ["O", 0.2891, 0.522, 0.7824], ["Zr", 0.972, 0.0681, 0.7034], ["Zr", 0.3481, 0.2368, 0.7071], ["O", 0.4088, 0.2551, 0.7876], ["Zr", 0.6623, 0.0657, 0.9336], ["O", 0.8275, 0.2014, 0.6262], ["Zr", 0.1118, 0.0024, 0.7678], ["O", 0.1534, 0.8328, 0.6306], ["O", 0.5975, 0.9683, 0.6828], ["O", 0.2431, 0.9104, 0.7755], ["Y", 0.2327, 0.6936, 0.7719], ["O", 0.4909, 0.991, 0.6275], ["Y", 0.8413, 0.4259, 0.9246], ["O", 0.4928, 0.9679, 0.7374], ["O", 0.1477, 0.2832, 0.8599], ["O", 0.0186, 0.6893, 0.6776], ["Y", 0.45, 0.1108, 0.8778], ["O", 0.206, 0.8601, 0.9608], ["O", 0.7423, 0.4317, 0.7986], ["Y", 0.1049, 0.7677, 0.8876], ["Y", 0.871, 0.8787, 0.8242], ["Y", 0.9126, 0.1638, 0.766], ["O", 0.8141, 0.1373, 0.9609], ["Zr", 0.2702, 0.936, 0.8199], ["O", 0.8968, 0.5825, 0.8924], ["Zr", 0.7449, 0.7735, 0.7578], ["O", 0.285, 0.6274, 0.7298], ["O", 0.3928, 0.4307, 0.8296], ["O", 0.0438, 0.3793, 0.7468], ["O", 0.4805, 0.0568, 0.8023], ["O", 0.0552, 0.9226, 0.9084], ["Y", 0.3616, 0.0242, 0.6573], ["Zr", 0.4397, 0.0814, 0.7607], ["Zr", 0.4695, 0.7923, 0.709], ["O", 0.8873, 0.3213, 0.8468], ["O", 0.0156, 0.1923, 0.6702], ["Zr", 0.7159, 0.5512, 0.8728], ["O", 0.806, 0.667, 0.6316], ["Zr", 0.9512, 0.2216, 0.8716], ["O", 0.6297, 0.3654, 0.6283], ["O", 0.6103, 0.7776, 0.7333], ["O", 0.1578, 0.3358, 0.9617], ["Zr", 0.9671, 0.8161, 0.6539], ["O", 0.3231, 0.1583, 0.626], ["O", 0.6814, 0.3375, 0.9624], ["O", 0.4306, 0.7975, 0.797], ["O", 0.8332, 0.6886, 0.8431], ["O", 0.6294, 0.207, 0.9141], ["O", 0.6749, 0.8461, 0.6252], ["O", 0.7579, 0.594, 0.751], ["O", 0.1228, 0.5042, 0.678], ["Zr", 0.4469, 0.6265, 0.8118], ["O", 0.3271, 0.6499, 0.9609], ["Zr", 0.6154, 0.9675, 0.8091], ["O", 0.6263, 0.8071, 0.8314], ["Zr", 0.5267, 0.837, 0.6474], ["O", 0.501, 0.9797, 0.962], ["O", 0.1237, 0.9994, 0.8138], ["Zr", 0.1867, 0.1989, 0.6467], ["O", 0.8447, 0.3395, 0.6871], ["O", 0.5374, 0.5649, 0.8774], ["O", 0.0002, 0.4945, 0.9591], ["O", 0.3354, 0.6942, 0.6266], ["O", 0.95, 0.9632, 0.7431], ["Y", 0.0022, 0.5204, 0.7114], ["Zr", 0.2157, 0.0271, 0.9358], ["O", 0.8054, 0.0645, 0.9041], ["Zr", 0.5164, 0.3207, 0.9393], ["O", 0.5949, 0.617, 0.7859], ["Zr", 0.7139, 0.2762, 0.8272], ["O", 0.8678, 0.0313, 0.8528], ["O", 0.8952, 0.883, 0.6841], ["O", 0.1435, 0.3308, 0.6259], ["O", 0.3574, 0.1703, 0.9648], ["O", 0.7398, 0.7788, 0.9005], ["O", 0.6954, 0.8142, 0.9584], ["O", 0.4848, 0.5209, 0.6223], ["O", 0.9919, 0.3534, 0.9075], ["O", 0.5019, 0.4769, 0.961], ["Y", 0.5541, 0.6346, 0.9263], ["O", 0.0211, 0.6176, 0.7544], ["Zr", 0.3314, 0.4731, 0.8695], ["Zr", 0.1539, 0.4676, 0.9352], ["O", 0.6531, 0.4861, 0.9166], ["O", 0.3917, 0.3526, 0.6706], ["O", 0.4296, 0.4071, 0.737], ["O", 0.3642, 0.2017, 0.9106]]}, "definitions": "The barrier for holes is the channel's valence edge less the insulator's, and that for electrons is the insulator's conduction edge less the channel's. By our own rule, the glass's valence edge passes over one filled level for every 20 anions, which in oxides usually puts it 0.2 to 0.7 eV under the highest, and with nitrogen can put it further. Its conduction edge passes over up to as many empty levels that are spread over fewer than ten atoms.", "run_times": ["r²SCAN and HSE06 on the channel's crystal (4 atoms): 11 s on 16 vCPUs (Intel Xeon).", "melt, quench and vibrations of the glass with PET-MAD, 6 runs (97 atoms): 1,928 to 1,986 s each on 4 vCPUs (AMD EPYC).", "r²SCAN relaxation of the glass in the DFT code, 6 runs (97 atoms): 87 to 364 s each on 16 vCPUs (AMD EPYC, Intel Xeon).", "levels of the glass in the DFT code, once with HSE06 and twice with dielectric-dependent PBE0, 6 runs (97 atoms): 186 to 723 s each on 16 vCPUs (AMD EPYC, Intel Xeon).", "melt and quench of the insulator on the channel with PET-MAD, 10 runs (291 atoms): 1,089 to 2,167 s each on 16 vCPUs (AMD EPYC).", "r²SCAN relaxation of the stack in the DFT code, 10 runs (381 atoms): 472 to 1,121 s each on 16 vCPUs (Intel Xeon)."]}